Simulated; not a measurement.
{"formula": "AgMn(SeO4)2", "space_group": "P-1", "property": "orbital make-up of the electronic states", "method": {"name": "r²SCAN, with Löwdin's projections of the states", "program": "our DFT code", "known_error": "In our tests on 61 crystals, our DFT code and VASP agreed within 0.05 eV on a centre and 1 point on a share nine times in ten, but another choice of orbitals often changes a share by 10 to 60% of itself, and typically moves a centre by 0.1 eV, or by 0.3 for an early metal's d and 0.7 for a metal's p."}, "notes": ["Our DFT code projects the states on free atoms' orbitals, made orthogonal by Löwdin's method, and our own script averages over energy, so counts and shares are approximate.", "A shell's centre is the mean energy of the middle 80% of its filled states, over all its element's atoms, and its marks are the means around their 10% and 90% points. Its count includes its share of the bonds, so a formally empty shell has one too.", "What a shell has below the lowest energy that is counted, as in the 2s bands of N, O and F, is left out, so its count can be short.", "Energies are from the valence-band top, and states are counted down to −12 eV. A shell may have gaps between its marks, so its centre is a mean and needn't be a level. Weight in a distant band can pull a mark far out, and the centre too.", "The shares of the highest filled and the lowest empty state are means over any states that are degenerate with them. Those within 0.3 eV can differ, since a flatter band nearby can outweigh that state.", "The rest of the states lies in shells that aren't named, such as most elements' outer s, or in no orbital, as between the atoms. Most metals' empty p shells aren't projected on, so their neighbours' counts and shares take in part of that weight.", "These states are calculated without spin–orbit coupling, which would split Se 4p.", "The remaining notes are on the crystal's structure and ground state.", "r²SCAN can choose the wrong magnetic order, or give one to a crystal that really has none."], "caution": "The crystal's structure or ground state is in some doubt; see the notes after the results.", "values": {"filled_shells": {"Ag 4d": {"electrons_per_atom": 10.0, "centre_eV": -1.56, "lower_mark_eV": -2.6, "upper_mark_eV": -0.9}, "Mn 3d": {"electrons_per_atom": 4.9, "centre_eV": -3.11, "lower_mark_eV": -6.2, "upper_mark_eV": -0.7}, "Se 4p": {"electrons_per_atom": 1.4, "centre_eV": -6.69, "lower_mark_eV": -7.8, "upper_mark_eV": -3.8}, "O 2p": {"electrons_per_atom": 4.9, "centre_eV": -3.68, "lower_mark_eV": -7.5, "upper_mark_eV": -1.5}}, "shares_within_0.3_eV_of_the_valence_band_top_percent": {"Mn 3d": 48, "O 2p": 43, "Ag 4d": 3, "Se 4p": 1, "the rest": 5}, "shares_within_0.3_eV_of_the_conduction_band_bottom_percent": {"Mn 3d": 54, "O 2p": 34, "Se 4p": 2, "the rest": 9}, "shares_of_the_highest_filled_state_percent": {"O 2p": 45, "Mn 3d": 45, "Ag 4d": 4, "Se 4p": 1, "the rest": 4}, "shares_of_the_lowest_empty_state_percent": {"Mn 3d": 56, "O 2p": 32, "Se 4p": 2, "the rest": 10}}, "structure": {"cell": {"a": 4.806, "b": 4.879, "c": 7.811, "alpha": 75.79, "beta": 73.01, "gamma": 62.22}, "sites": [["Ag", "1a", 0, 0, 0], ["Mn", "1h", 0.5, 0.5, 0.5], ["Se", "2i", 0.2299, 0.2437, 0.2639], ["O", "2i", 0.1191, 0.4701, 0.6538], ["O", "2i", 0.2207, 0.9021, 0.3282], ["O", "2i", 0.3061, 0.3191, 0.0458], ["O", "2i", 0.4782, 0.7564, 0.6601]], "relaxed_in": "r²SCAN", "starting_structure": "a calculated one from the Alexandria database"}, "ground_state": {"method": "r²SCAN", "program": "our DFT code", "energy_above_hull_meV_per_atom": 94, "magnetic_order": "antiferromagnetic"}, "notes_on_the_results": {"notes": ["The remaining notes are on the crystal's structure and ground state.", "The crystal's relaxation began in space group R-3 with 12 atoms in the primitive cell, and didn't keep that symmetry.", "Without a U, the gap in r²SCAN of a compound with moments on an open d shell can be several times too narrow."]}, "run_times": {"this_property": ["Our DFT code, r²SCAN single point with density of states (24 atoms, 80 k-points, 672-point k-mesh for the density of states, spin-polarised): 2.7 min on 16 vCPUs (Intel Xeon)."]}}